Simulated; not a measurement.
{"formula": "LaOCl", "space_group": "P4/nmm", "property": "electric field gradients and quadrupole couplings", "method": {"name": "r²SCAN", "program": "dft", "known_error": "In our tests on 74 crystals, 83 quadrupole couplings of various elements lay typically 10% from the measured ones, and within 25% four times in five, though small ones can be far off."}, "notes": ["The gradients are for atoms at rest. Vzz is the tensor's principal value of largest size. A coupling is the size of eQVzz/h, for the isotope's tabulated quadrupole moment Q (Stone, IAEA, INDC(NDS)-0833, 2021).", "The remaining notes are on the crystal's structure and ground state.", "The gap in r²SCAN is typically 20 to 30% too narrow, by our tests."], "values": {"sites": {"La": {"Vzz_1e21_V_per_m2": 5.9, "asymmetry": 0.0, "isotope": "139La", "quadrupole_coupling_size_MHz": 29.4, "highest_NQR_line_MHz": 6.3}, "O": {"Vzz_1e21_V_per_m2": 0.169, "asymmetry": 0.0, "isotope": "17O", "quadrupole_coupling_size_MHz": 0.105, "highest_NQR_line_MHz": 0.031}, "Cl": {"Vzz_1e21_V_per_m2": -0.64, "asymmetry": 0.0, "Vzz_axis": "along c (towards a neighbouring La)", "isotope": "35Cl", "quadrupole_coupling_size_MHz": 1.26, "highest_NQR_line_MHz": 0.632}}}, "structure": {"origin_choice": 2, "cell": {"a": 4.119, "c": 6.947}, "sites": [["La", "2c", 0.25, 0.25, 0.1744], ["O", "2a", 0.75, 0.25, 0], ["Cl", "2c", 0.25, 0.25, 0.6317]], "relaxed_in": "r²SCAN", "starting_structure": "a measured one from the Crystallography Open Database"}, "ground_state": {"method": "r²SCAN", "program": "dft", "energy_above_hull_meV_per_atom": 0, "magnetic_order": "none"}, "notes_on_the_results": {"notes": ["By Löwdin's projections, Cl's p orbital along the axis of Vzz holds 1.83 electrons, and the two across it 1.83 each on average. These counts move charge from anions to cations, so they compare only between sites with like neighbours, and to about 0.03 electron. In our tests an imbalance of under 0.2 electron followed the gradient poorly."]}, "run_times": {"this_property": ["r²SCAN single point with electric field gradients (6 atoms, 384 k-points): 5 s on 4 vCPUs (AMD EPYC).", "r²SCAN single point (6 atoms, 384 k-points): 5 s on 4 vCPUs (AMD EPYC).", "Together these used 40 vCPU-seconds."]}}